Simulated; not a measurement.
{"formula": "C14H10O6U", "space_group": "C2/m", "property": "dielectric response", "method": {"name": "r²SCAN perturbation theory for the field, and r²SCAN+rVV10 finite displacements for the vibrations, at 0 K", "program": "dft", "known_error": "In our tests against measurements, in r²SCAN, electronic permittivities under 5, in transition metals' compounds, were typically 10% off (4 crystals), and static ones under 20 were 4% off (85, mostly measured at room temperature), but no tested crystal was molecular or hydrogen-bonded or had Pa or a heavier actinide."}, "notes": ["Harmonic stretches of bonds to H lie several per cent above the real ones.", "Any group that turns in the real crystal, and would add to the static permittivity, is held here in one orientation.", "The indices and the reflectance, at normal incidence, hold well below the gap and above the vibrations, and the polarisability is by Clausius and Mossotti's relation. A single permittivity is a mean over directions, and the single index and the reflectance follow from the mean electronic permittivity. The principal indices are listed lowest first, and the birefringence is their spread.", "Tensors have x along a and y in the plane of a and b, and a Born tensor is that of the atom at its site's listed position, with a row for each direction of the field. An element's sites are numbered in the structure's order.", "The listed frequencies are harmonic, at Γ and transverse, with each degenerate set given once. Stability away from Γ wasn't calculated.", "The values leave out spin–orbit coupling.", "The remaining notes are on the crystal's structure and ground state.", "The gap in r²SCAN+rVV10 is typically 20 to 30% too narrow, by our tests.", "With spin–orbit coupling a gap in r²SCAN+rVV10 is usually too narrow, so it needn't be nearer the real one than the gap without."], "caution": "Some of these results are doubtful; see the notes after them.", "structure": {"cell": {"a": 7.046, "b": 17.527, "c": 5.348, "beta": 98.43}, "sites": [["U", "2a", 0, 0, 0], ["H", "4h", 0, 0.431, 0.5], ["H", "8j", 0.1347, 0.2186, 0.8842], ["H", "8j", 0.1372, 0.3608, 0.8844], ["C", "4h", 0, 0.1262, 0.5], ["C", "4h", 0, 0.2105, 0.5], ["C", "4h", 0, 0.3692, 0.5], ["C", "8j", 0.0762, 0.2504, 0.7173], ["C", "8j", 0.0772, 0.3295, 0.7167], ["O", "4i", 0.2492, 0, 0.1166], ["O", "8j", 0.0492, 0.0914, 0.707]], "relaxed_in": "r²SCAN+rVV10", "starting_structure": "a measured one from the Crystallography Open Database"}, "values": {"static_permittivity": 4.38, "electronic_permittivity": 3.1, "ionic_permittivity": 1.27, "refractive_index": 1.76, "principal_refractive_indices": [1.532, 1.864, 1.867], "birefringence": 0.335, "reflectance_below_the_gap": 0.076, "electronic_polarisability_Å3_per_formula_unit": 32.1, "static_permittivity_tensor": [[2.81, 0, -0.02], [0, 4.88, 0], [-0.02, 0, 5.44]], "electronic_permittivity_tensor": [[2.39, 0, 0.2], [0, 3.49, 0], [0.2, 0, 3.44]], "born_charges_e": [{"site": "U", "mean": 5.61, "tensor": [[4.63, 0, 0.3], [0, 5.87, 0], [-0.04, 0, 6.33]]}, {"site": "H1", "mean": 0.11, "tensor": [[0.21, 0, 0.05], [0, 0, 0], [0.02, 0, 0.13]]}, {"site": "H2", "mean": 0.11, "tensor": [[0.18, 0.03, -0.02], [0.04, 0.09, 0.06], [-0.04, 0.1, 0.07]]}, {"site": "H3", "mean": 0.1, "tensor": [[0.17, 0.03, -0.09], [0.03, 0.12, -0.07], [-0.07, -0.08, 0.01]]}, {"site": "C1", "mean": 2.57, "tensor": [[0.54, 0, -0.14], [0, 3.35, 0], [0.68, 0, 3.83]]}, {"site": "C2", "mean": -0.47, "tensor": [[-0.05, 0, 0.01], [0, -1.08, 0], [-0.08, 0, -0.29]]}, {"site": "C3", "mean": 0.06, "tensor": [[-0.13, 0, 0.09], [0, 0.24, 0], [0.03, 0, 0.08]]}, {"site": "C4", "mean": 0.0, "tensor": [[-0.12, -0.07, 0.02], [0.03, 0.11, 0.25], [0.06, -0.25, -0.01]]}, {"site": "C5", "mean": -0.18, "tensor": [[-0.19, 0.13, 0.07], [0.02, -0.29, 0.18], [0.05, 0.28, -0.05]]}, {"site": "O1", "mean": -1.26, "tensor": [[-1.97, 0, -0.55], [0, -0.9, 0], [-0.65, 0, -0.91]]}, {"site": "O2", "mean": -1.94, "tensor": [[-0.5, -0.15, 0.22], [-0.15, -2.3, 1.33], [0.01, 1.66, -3.02]]}], "infrared_active_frequencies_cm-1": [47, 56, 127, 133, 170, 192, 203, 214, 241, 253, 272, 423, 430, 448, 576, 626, 668, 700, 718, 827, 849, 901, 928, 955, 1020, 1021, 1026, 1047, 1093, 1173, 1174, 1193, 1326, 1376, 1404, 1458, 1493, 1513, 1615, 1628, 3174, 3174, 3190, 3202, 3208], "permittivity_that_each_adds": [0.02, 0.02, 0.04, 0.02, 0.17, 0.0, 0.06, 0.09, 0.22, 0.15, 0.03, 0.07, 0.0, 0.0, 0.05, 0.0, 0.01, 0.01, 0.04, 0.0, 0.0, 0.0, 0.04, 0.0, 0.0, 0.0, 0.0, 0.0, 0.0, 0.0, 0.0, 0.0, 0.0, 0.0, 0.09, 0.03, 0.08, 0.0, 0.0, 0.0, 0.0, 0.0, 0.0, 0.0, 0.0], "other_optical_frequencies_cm-1": [55, 74, 100, 104, 139, 168, 183, 184, 218, 239, 282, 433, 437, 452, 580, 626, 677, 699, 725, 819, 844, 871, 894, 953, 1021, 1022, 1025, 1058, 1096, 1167, 1183, 1209, 1342, 1380, 1434, 1446, 1489, 1522, 1616, 1632, 3175, 3175, 3192, 3202, 3207], "highest_polar_longitudinal_frequency_cm-1": 3208}, "ground_state": {"method": "r²SCAN+rVV10", "program": "dft", "energy_above_hull_meV_per_atom": 181, "magnetic_order": "none"}, "notes_on_the_results": {"notes": ["Of the 1.27 that the ions add to the mean permittivity, 0.22 comes from the vibration at 241 cm⁻¹ (kinetic energy 79% O and 20% U), 0.17 from that at 170 cm⁻¹ (43% C, 37% O and 13% U) and 0.15 from that at 253 cm⁻¹ (85% O and 14% U). The polar vibrations' mean frequency, weighted by what each adds and taken over inverse squares, is 245 cm⁻¹. That leaves out those under 127 cm⁻¹, which together add only 0.04.", "The lowest optical vibration's kinetic energy is 65% C, 14% U and 12% O, and the highest one's 92% H.", "The lowest vibration at Γ, at 47 cm⁻¹, is too near zero to tell whether the crystal would distort.", "The structure's symmetry forbids piezoelectricity.", "The remaining notes are on the crystal's structure and ground state.", "Its volume ends 7% smaller and its cell's a ends 8% shorter than in the measured structure from which it began. The calculation leaves out thermal and zero-point expansion."]}, "run_times": {"this_property": ["r²SCAN+rVV10 finite-difference Γ-point phonons with their ground state (31 atoms, 48 k-points): 32 min on 16 vCPUs (Intel Xeon).", "r²SCAN DFPT permittivity and Born charges with their ground state (31 atoms, 48 k-points, 96-point k-mesh for the field's response in a reduced basis, 256-point k-mesh for the sum of the electric susceptibility): 4.4 min on 16 vCPUs (AMD EPYC).", "Together these used 9.7 vCPU-hours."]}}